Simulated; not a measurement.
{"what": "Modifying a surface, as before an etch: O replaced by 2 F, on a rearranged form of bare monoclinic ZrO₂(001)", "coverage": "1 exchange in the cell, which is 0.9 per nm², or 1/4 for each (1×1) cell of the unreconstructed face", "series": "The coverage changes, through 1, 3, 6, 9 and 12 in the cell.", "method": "Plane-wave PAW DFT in our DFT code, with a smooth cutoff centred on 570 eV, a Γ-centred 2×2 mesh, a dipole correction, and Gaussian smearing of 0.02 eV, extrapolated to zero. Slabs and gases were relaxed in r²SCAN+rVV10. RPBE, rev-vdW-DF2 and HSE06 are single points on the r²SCAN+rVV10 structures and lattice, and of those only rev-vdW-DF2 has dispersion. The cell keeps the untreated lattice, so a modified layer can be strained. Energies have no zero-point, thermal or spin–orbit terms, and none is a barrier. Each slab's energy had a search for lower electronic states, spin-polarised ones included (a lighter one in HSE06). Each gas is the lowest of a few shapes, in each functional's own lowest spin, which needn't be the measured ground state.", "starting_surface": "Zr₃₂O₆₄, over 107.3 Å². The slab was cut from the bulk crystal, with 4 trilayers, of which the lowest is held. Its back is bare and relaxed. All that, and any count in its name, describes the surface as it was first made. A further search with nothing added, on learned potentials and then in DFT, found a rearranged form, which is the start here. Its energy against the first, in eV a cell, is -0.31 in r²SCAN+rVV10, -0.10 in RPBE and -0.19 in rev-vdW-DF2. Back bonds broken: 2 Zr–O. New ones: 2 Zr–O. A real surface needn't have this form.", "search": "Basin hopping with short anneals, on the learned potentials PET-MAD-XS and PET-MAD-S (1.6), which have no spin, tried 5,051 structures, with the added atoms on the surface, in its bonds and beneath it. The lowest from a search that began on the surface as it was first made was a start and a candidate too. The lowest structures on like materials and with other added elements were also tried here, first on a learned potential. The surface's own atoms could move, but none was added or lost beyond the exchange, which fixes only the net composition. A structure didn't count if a molecule had come off, if two like added atoms had bonded, if one lay among the held atoms, or if it stood over 6 Å above the starting top. DFT calculated 18 of them and relaxed 18, with PET-MAD-S choosing the optimiser's steps. The lowest in this cell needn't be the real surface's form, nor one that it can reach.", "known_errors": "This surface's values haven't been checked against measurements. On elemental metals, r²SCAN+rVV10 overbound 14 measured adatoms by a mean 12% of their bonds (0.41 eV), and RPBE erred by 5%. Against nine measured enthalpies of reactions among main-group gases, the bare electronic energies were off by a mean 2% (0.16 eV) in r²SCAN+rVV10, 8% in RPBE, 5% in rev-vdW-DF2 and 2% in HSE06. Against four of tungsten's fluorides, which also lack spin–orbit coupling, r²SCAN+rVV10 overbound by a mean 7% (0.9 eV). Removal energies haven't been checked against measurements, and aren't etch rates. They can jump by several eV between coverages, with how well the hole heals. Of about 1,600 whose remaining atoms another calculation also reached, a fifth were over 10% lower with the rest in its lowest known form. RPBE's removal energies can be far below the others'. In one test each on Si, TiN and HfO₂, relaxing the slabs in RPBE at its own volume raised them by 1, 5 and 19% (up to 0.65 eV), which closed under a fifth of that difference. A second search, twice as hard and from another seed, ended over 0.05 eV a cell above or below the first in 3 of 78 plain overlayers, and in 33 of 76 rebuilt layers. Those 33 differed by a median 3% of the mean reaction energy (0.04 eV), and four by over 10%. On the same structures and one k-point, VASP differed from our DFT code by a mean 0.7% in both 173 reaction energies (0.01 eV) and 100 removal energies (0.03 eV). Lower structures can still have been missed. A rebuilt layer's shift of levels depends on the structure that its search ended in, which all the methods share. In 76 such layers a second search moved it by a mean 22% (0.24 eV) in r²SCAN+rVV10, and by up to 2 eV, with a change of sign. It moved 78 plain overlayers' shifts by a mean 4%, and seven of those by 0.05 to 0.5 eV.", "lowest_structure_in_r²SCAN+rVV10": "Back bonds broken in the cell, besides those of the atoms that were exchanged: 1. Added atoms that lie beneath a neighbour: 0. New bonds among the surface's own atoms: 1 Zr–O. A structure with no broken back bond, and no added atom beneath a neighbour, is within 0.01 eV for each added atom, which is too near to rank.", "reaction_energies_eV (negative is downhill)": [{"reaction": "O(surface) + 2 HF(g) → 2 F(surface) + H₂O(g)", "mean_from_the_starting_surface": {"r²SCAN+rVV10": -3.08, "RPBE": -2.46, "rev-vdW-DF2": -2.82, "HSE06": -2.7}, "methods_on_its_sign": "they agree"}, {"reaction": "O(surface) + F₂(g) → 2 F(surface) + 1/2 O₂(g)", "mean_from_the_starting_surface": {"r²SCAN+rVV10": -6.22, "RPBE": -5.49, "rev-vdW-DF2": -5.82, "HSE06": -5.9}, "methods_on_its_sign": "they agree"}], "the_modified_layer": {"about": "All in r²SCAN+rVV10, as means over each group. For the surface's own atoms, two numbers are the values before and after the modification. Bonds are judged by distance. A back bond joins two of the starting surface's atoms, other than H and terminal groups, and counts as broken once it's 25% longer or another atom has gone into it. ICOHP (more negative for a stronger covalent bond, and not a bond energy) and the bond order ICOBI come from our DFT code's own, still provisional projection, and compare only between bonds of the same elements. Bader's charges are left out where their basins are in doubt. Löwdin's depend on the projection, and show only trends.", "added_atoms": [{"atoms": "2 F, bonded to 2 Zr", "height_over_those_Å": 1.18, "Bader_charge_e": -0.78, "Löwdin_charge_e": -0.49, "F–Zr": {"length_Å": 2.195, "range_Å": [2.04, 2.36], "ICOHP_eV": -3.39, "ICOBI": 0.38}}], "lowest_and_highest_added_atom_over_the_starting_top_Å": [-0.04, 0.24], "mean_distance_to_the_nearest_like_added_atom_Å": {"F": 5.61}, "the_surface's_atoms": [{"atoms": "4 Zr, bonded to 1 F of the added atoms", "rise_Å": 0.0, "Bader_charge_e": [2.61, 2.66], "change_of_Löwdin_charge_e": 0.05, "back_bonds_an_atom": {"before": 5.5, "kept": 4.8, "broken": 0.2, "lost_in_the_exchange": 0.5, "new": {"O": 0.2}}, "kept_back_bonds": {"to": "O", "length_Å": [2.124, 2.134], "ICOHP_eV": [-4.54, -4.57], "ICOBI": [0.616, 0.628]}}], "broken_back_bonds_in_the_cell": 1}, "levels_eV": {"about": "The edges are the highest filled and lowest empty levels on the mesh, from the vacuum over the top face. The whole slab's are often states of its untreated back, so the upper half's take only levels with a third or more of their weight above about the starting slab's middle, and can jump by 1 eV or more as a level crosses that share. They are a thin slab's, which may be surface states, and aren't the bulk's ionisation energy or electron affinity.", "edges": {"r²SCAN+rVV10": {"before": {"whole_slab": [-7.68, -3.7], "upper_half": [-8.02, -3.51]}, "after": {"whole_slab": [-7.61, -3.62], "upper_half": [-7.86, -3.35]}}, "HSE06": {"before": {"whole_slab": [-8.43, -3.37], "upper_half": [-8.76, -3.16]}, "after": {"whole_slab": [-8.35, -3.28], "upper_half": [-8.58, -2.98]}}}, "rise_of_the_vacuum_level_over_the_held_atoms'_potential": {"r²SCAN+rVV10": -0.08, "RPBE": -0.06, "rev-vdW-DF2": -0.07, "HSE06": -0.09}}, "other_structures": {"others_that_r²SCAN+rVV10_relaxed_to_within_0.01_to_0.2_eV_a_cell": 2, "some_with_other_sites_or_bonds (which needn't be the next lowest)": [{"r²SCAN+rVV10_energy_above_this_one_eV_a_cell": 0.01, "added_atoms": "2 F bonded to 2 Zr. Broken bonds of the surface's own: 0."}]}, "structure": {"about": "Relaxed in r²SCAN+rVV10, in Cartesian Å, and without its 56 deepest atoms.", "cell": [[10.255, 0.0, 0.0], [0.0, 10.464, 0.0], [0.0, 0.0, 29.0]], "added": ["F 8.30 9.33 12.31", "F 2.80 1.82 12.03"], "others": ["O 7.71 1.76 12.05", "O 7.82 6.60 11.96", "O 2.94 6.51 11.95", "O 2.32 9.50 11.91", "O 5.51 4.22 11.87", "O 0.38 4.23 11.73", "O 5.53 9.42 11.57", "Zr 3.89 0.02 11.12", "Zr 8.75 0.45 11.12", "Zr 9.15 5.54 11.04", "Zr 4.19 5.40 10.97", "Zr 6.89 8.10 10.88", "Zr 6.58 2.92 10.87", "Zr 1.49 2.92 10.83", "Zr 2.02 7.90 10.81", "O 0.19 6.97 10.50", "O 0.06 1.52 10.47", "O 5.13 1.61 10.40", "O 5.41 6.79 10.26", "O 8.23 4.00 9.94", "O 3.11 3.94 9.92", "O 8.36 9.28 9.80", "O 3.45 9.10 9.66", "O 2.80 1.21 9.44", "O 7.89 1.33 9.41", "O 8.14 6.55 9.35", "O 2.97 6.51 9.32", "O 0.92 8.94 9.11", "O 5.80 3.79 9.05", "O 0.75 3.66 9.00", "O 6.08 8.81 8.91", "Zr 4.33 2.35 8.55", "Zr 9.61 7.74 8.53", "Zr 9.47 2.38 8.49", "Zr 4.48 7.66 8.40", "Zr 7.23 5.02 8.17", "Zr 2.10 5.00 8.14", "Zr 2.13 10.22 8.13", "Zr 7.23 10.22 8.10"]}, "run_times": ["r²SCAN+rVV10 relaxation of the starting surface in our DFT code, with other functionals' single points, 2 runs (96 atoms): 742 to 1,550 s each on 16 vCPUs (Intel Xeon).", "r²SCAN+rVV10 relaxations of a gas in our DFT code, with other functionals' single points, 4 runs (2 to 3 atoms): 143 to 1,851 s each on 8 vCPUs (AMD EPYC).", "r²SCAN+rVV10 relaxations with the treatment undone, in our DFT code (96 atoms): 419 s on 16 vCPUs (Intel Xeon).", "HSE06 single points in our DFT code, from r²SCAN+rVV10's states (96 atoms): 938 s on 32 vCPUs (Intel Xeon).", "basin hopping on the learned potentials PET-MAD-XS and PET-MAD-S (1.6), 3 runs (97 atoms): 1,329 to 1,500 s each on 16 vCPUs (AMD EPYC, Intel Xeon).", "r²SCAN+rVV10 relaxations of a coverage's candidates in our DFT code, with other functionals' single points (97 atoms): 3,346 s on 16 vCPUs (Intel Xeon).", "relaxations with a learned potential, and not DFT, 3 runs (97 atoms): 1 to 3 s each on one shared H100.", "a look for atoms to remove, on the learned potential PET-MAD-S (1.6): 2 s on 16 vCPUs (AMD EPYC).", "HSE06 single points in our DFT code, from r²SCAN+rVV10's states (97 atoms): 38 s on one H100."]}